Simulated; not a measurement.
{"formula": "MgCoSi3", "space_group": "Cmmm", "property": "optical response and colour of a metal", "method": {"name": "r²SCAN", "program": "dft", "known_error": "In our tests on 21 metals, its reflectance near 633 nm missed the measured one by 4 percentage points in the median, but by 19 to 28 in copper, TiN and AuAl₂, and in an earlier test by 38 in VN."}, "notes": ["The spectrum is that of independent particles, without local fields or spin–orbit coupling. The free electrons' damping isn't calculated, but taken as 0.1 eV. The transitions between bands are smeared by 0.1 eV, and their lifetimes, which would smooth peaks and dips, are left out.", "A reflectance is a flat surface's at normal incidence, and the colour is that of its mirror reflection in daylight. They and ε are means over polarisations. The film is free-standing and has that mean ε, and the sunlight is AM1.5G. The sphere is far smaller than the wavelength, and a value for a range is a mean over photon energy. The dip is the lowest clear local minimum from 390 to 750 nm, and its place is only rough.", "The lowest plasmon is taken as the first energy at which ε₁ rises through zero with an ε₂ under 2, or under 5 if that zero is sharp. The strongest peak of energy loss can lie far higher. Over 8 eV ε₁ often grazes zero, so the plasmon can be many eV wide, and another zero could have counted. Its energy hasn't been tested against measurement.", "The remaining notes are on the crystal's structure and ground state.", "r²SCAN puts the magnetic metals Cr, Fe and Co too low in energy beside many of their compounds, so one that has been made can seem unstable, most of all where that element is among its competing phases."], "structure": {"cell": {"a": 3.737, "b": 21.125, "c": 3.834}, "sites": [["Mg", "4i", 0, 0.1626, 0], ["Co", "4j", 0, 0.3882, 0.5], ["Si", "4i", 0, 0.4443, 0], ["Si", "4j", 0, 0.0556, 0.5], ["Si", "4j", 0, 0.2834, 0.5]], "relaxed_in": "r²SCAN", "starting_structure": "a calculated one from the Alexandria database"}, "values": {"unscreened_plasma_energy_of_free_electrons_eV": 4.71, "least_unscreened_plasma_energy_over_polarisations_eV": 3.08, "polarisation_of_plasmon_and_onset": "along a", "lowest_plasmon_eV": 18.25, "interband_onset_eV": null, "reflectance_percent": {"450 nm": 43, "550 nm": 44, "633 nm": 48, "650 nm": 50}, "permittivity_at_633_nm": {"ε1": 1.8, "ε2": 15}, "dip_in_reflectance": {"wavelength_nm": 480, "reflectance_percent": 42}, "interband_ε2": {"0.5 eV": 40, "0.75 eV": 29, "1 eV": 28, "1.25 eV": 22, "1.5 eV": 16, "2 eV": 14, "3 eV": 14, "5 eV": 12}, "colour_CIELAB": {"L*": 72, "a*": 3, "b*": 2, "C*": 4}, "sunlight_absorbed_by_an_opaque_piece_percent": 45, "daylight_through_a_10_nm_film_percent": 30, "width_of_hyperbolic_range_eV": 0.0, "absorption_of_a_small_sphere_in_water_um2_per_um3": {"400 to 700 nm": 15, "700 to 1350 nm": 6.2}, "mean_interband_ε2_from_800_to_2500_nm": 26}, "ground_state": {"method": "r²SCAN", "program": "dft", "energy_above_hull_meV_per_atom": 138, "magnetic_order": "none"}, "notes_on_the_results": {"notes": ["The free electrons' plasma energy is 4.71 eV (5.5 along a, 3.1 along b and 5.2 along c). The plasmon is given for light polarised along a, where the crystal conducts best. That polarisation's ε₁ first rises through zero at 2.19 eV, but with an ε₂ of 10 that is too damped to count as a plasmon. The lowest zero that is sharp, or has little loss, is the plasmon at 18.25 eV.", "Up to 8 eV, the mean ε₂ of the transitions between bands has a local peak of 19 at 3.6 eV. For light polarised along a, the ε₂ of the transitions between bands is already over 1 at 0.3 eV, the lowest energy that is looked at, so no onset is given. A clear window, in which it stays under 1 just above the plasmon, is looked for only where the plasmon lies under 5 eV.", "At 633 nm, by axis, ε is −3.9 + 14i along a, 9.8 + 22i along b and −0.47 + 8.3i along c. Depending on the polarisation, it reflects 54% along a, 50% along b and 40% along c, a contrast of 14 points.", "The absorption of a small sphere of it in water has no strong, clear peak between 0.5 and 5 eV, but rises to 43 μm² per μm³ by 5 eV. The sphere's plasmon needs ε₁ near −3.5 and a small ε₂.", "From 0.78 eV to 2.19 eV, ε₁ is negative for one polarisation and positive for another, and that is the widest of several such stretches. But to count as hyperbolic it has to be larger in size than ε₂ in both, and no such range is 0.05 eV wide. Within that stretch it comes nearest at 1.56 eV, where ε is −4.1 + 16i along a, 14 + 21i along b and −9.1 + 13i along c."]}, "run_times": {"this_property": ["r²SCAN single point with independent-particle optics (10 atoms, 495 k-points, 99 bands, k·p interpolation between the k-points): 80 s on 4 vCPUs (AMD EPYC)."]}}